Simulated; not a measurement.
{"material": "amorphous In₄₈Zn₄₀Si₁₂ oxide", "family": "amorphous oxide semiconductors", "design": {"base": "In", "second": "Zn", "second_percent": 40, "third": "Si", "third_percent": 12, "fourth": null, "fourth_percent": 0}, "nominal_atomic_percent": {"In": 20.34, "O": 57.63, "Si": 5.08, "Zn": 16.95}, "method": "One cell of this glass, which learned potentials quenched from the melt and DFT then relaxed. One cell's values scatter about the glass's. Springs kept the hot anions from pairing. So fast a quench leaves more disorder than a real glass has, and the composition may really crystallise or unmix. VASP then calculated the cells in r²SCAN+rVV10 at one k-point, without spin. A cell counts as relaxed if no force is over 0.15 eV/Å. A learned potential proposes how the ions follow a strain or a field, and directions in which it slides are pinned. That can leave one cell's modulus a fifth too high. The moduli are Voigt's averages, an upper bound. Neighbours are counted within 1.32 times the cation's usual distance to its three nearest anions, and their means are over the cations. The mean bond length averages each kind of bond's median. The formation energy is from the elements' crystals and molecules, whose runs had their own cutoff and k-meshes, with no correction. The electrons' responses are plain r²SCAN's. ε∞ is from our DFT code, by perturbation theory on a 3×3×3 mesh, with the cells as VASP had relaxed them. The ions' part of κ is VASP's, with Born charges from a finite field at one k-point. The spectrum is VASP's, of independent electrons on a 3×3×3 mesh, with the empty bands raised by HSE06's shift. Tauc's line is fitted where α is 30,000 to 200,000 per cm, and no gap is given where it ends well below the cells' lowest transitions. The index is at 633 nm, from our DFT code's ε∞, with that spectrum's dispersion.", "check_against_measurements": {"summary": "Against measurements on dense films and bulk glasses of oxides and oxynitrides, this method's mean error, and its root-mean-square error in a change, were: density 1% low and 5% (45 cases); Young's modulus 18% low and 21% (29 cases); index 1% high and 3% (34 cases); dielectric constant κ 3% low and 37% (76 cases); Tauc gap 13% low and 23% (31 cases, and 1 with no value). Over amorphous materials of all sorts, they were 1% high and 2% for 50 bond lengths, and 1% high and 13% for 53 coordination numbers. No formation energy or thermal conductivity was compared. Those cases had ε∞ from VASP's finite field at one k-point, so the index and κ with our DFT code's ε∞ haven't been compared with measurements.", "properties": {"density": {"bar": "met", "least_change_taken_as_resolved": "12%"}, "Young's modulus": {"bar": "missed, with an error in a change of 21% (23% among films), against a bar of 11% and 64% for predicting no change", "least_change_taken_as_resolved": "26%"}, "refractive index": {"bar": "missed, with an error in a change of 4.1% among films, against a bar of 3.5% and 19% for predicting no change", "least_change_taken_as_resolved": "7%"}, "dielectric constant κ": {"bar": "missed, with an error in a change of 37% (45% among films), against a bar of 15% and 90% for predicting no change", "least_change_taken_as_resolved": "57%"}, "mean bond length": {"bar": "missed, with an error in a change of 2.7% among films, against a bar of 2% and 22% for predicting no change", "least_change_taken_as_resolved": "4%"}, "mean coordination number": {"bar": "missed, with an error in a change of 13% (15% among films), against a bar of 10% and 69% for predicting no change", "least_change_taken_as_resolved": "17%"}}}, "atoms_in_the_cell": {"In": 20, "O": 57, "Si": 5, "Zn": 17}, "density_g_per_cm3": 5.931, "youngs_modulus_gpa": 109.959, "mean_coordination": 4.81, "mean_bond_length_angstrom": 2.043, "formation_energy_ev_per_atom": -1.893, "static_dielectric_constant": 11.823, "refractive_index": 2.059, "bulk_modulus_gpa": 102.501, "shear_modulus_gpa": 41.613, "electronic_dielectric_constant": 4.033, "hse06_gap_between_levels_at_gamma_ev": 2.501, "failures": [], "structure_from_the_learned_potential": {"cubic_cell_side_angstrom": 10.808, "positions_angstrom": {"In": [[7.833, 0.541, 4.36], [4.673, 4.83, 5.431], [4.778, 5.159, 0.28], [9.59, 0.281, 9.383], [5.157, 3.207, 8.178], [8.033, 8.641, 7.949], [2.354, 2.286, 7.178], [7.674, 3.29, 0.315], [3.528, 8.208, 10.58], [6.884, 0.791, 7.255], [0.447, 7.84, 8.708], [5.191, 9.31, 4.923], [7.959, 3.66, 5.431], [10.205, 4.133, 8.7], [3.215, 0.32, 2.0], [6.238, 8.532, 1.946], [3.564, 6.996, 3.058], [5.867, 10.738, 10.358], [5.166, 7.115, 7.989], [10.076, 6.196, 5.828]], "O": [[9.152, 1.899, 5.53], [8.055, 10.199, 6.106], [1.406, 7.153, 10.583], [4.778, 9.013, 9.01], [5.682, 5.164, 7.271], [9.263, 2.205, 8.239], [3.455, 5.098, 3.787], [10.236, 9.062, 2.009], [0.474, 2.857, 6.826], [3.281, 8.181, 5.11], [3.086, 3.573, 8.675], [9.745, 8.972, 9.537], [6.497, 1.535, 0.921], [2.516, 0.511, 8.252], [6.534, 10.036, 3.45], [4.53, 9.822, 0.963], [3.344, 6.117, 6.677], [5.102, 0.115, 6.233], [7.33, 9.568, 0.549], [1.116, 6.868, 5.259], [8.666, 4.879, 9.991], [1.971, 9.646, 10.286], [3.964, 2.871, 6.048], [3.596, 10.62, 4.022], [8.868, 7.361, 4.501], [6.796, 2.783, 6.959], [8.87, 4.89, 7.022], [0.261, 10.032, 4.363], [1.002, 0.413, 2.046], [10.538, 0.237, 7.196], [3.8, 2.199, 2.854], [0.612, 1.092, 9.966], [9.096, 1.628, 0.227], [6.074, 4.241, 1.639], [5.52, 7.556, 3.729], [2.873, 4.539, 0.933], [7.155, 7.051, 9.018], [10.67, 5.841, 2.185], [2.331, 8.498, 2.385], [6.29, 8.066, 6.487], [3.013, 1.27, 0.012], [9.268, 0.526, 2.866], [7.771, 6.913, 1.712], [7.583, 10.505, 8.851], [6.505, 2.16, 4.202], [2.066, 8.258, 7.467], [9.807, 7.982, 7.028], [5.269, 1.15, 8.753], [4.679, 7.073, 1.188], [0.561, 3.779, 10.447], [9.778, 4.56, 4.411], [3.901, 6.331, 9.482], [0.576, 3.336, 2.495], [6.112, 4.111, 9.783], [0.623, 5.753, 8.111], [8.746, 3.948, 2.142], [6.677, 5.118, 4.588]], "Si": [[2.347, 7.33, 6.171], [10.168, 4.397, 2.831], [10.623, 10.43, 2.836], [10.064, 1.748, 6.87], [2.038, 0.385, 9.83]], "Zn": [[7.272, 5.273, 2.713], [5.684, 2.49, 2.419], [0.931, 8.578, 0.972], [9.483, 7.38, 2.702], [0.058, 2.152, 0.916], [2.566, 3.702, 2.734], [4.546, 1.479, 4.72], [2.422, 3.112, 10.481], [4.179, 10.419, 7.859], [7.067, 7.059, 4.977], [2.067, 9.408, 4.154], [7.403, 5.122, 8.345], [8.055, 6.666, 10.675], [8.077, 0.336, 1.324], [2.496, 5.462, 8.426], [1.018, 5.441, 0.597], [10.011, 9.596, 5.944]]}}, "structure_relaxed_by_dft": {"cubic_cell_side_angstrom": 10.768, "positions_angstrom": {"In": [[7.803, 0.539, 4.348], [4.663, 4.812, 5.402], [4.777, 5.137, 0.269], [9.539, 0.245, 9.377], [5.132, 3.202, 8.14], [7.972, 8.604, 7.884], [2.33, 2.286, 7.136], [7.662, 3.287, 0.31], [3.505, 8.169, 10.55], [6.866, 0.801, 7.235], [0.447, 7.816, 8.685], [5.18, 9.27, 4.893], [7.934, 3.653, 5.41], [10.158, 4.111, 8.676], [3.208, 0.31, 1.983], [6.222, 8.487, 1.925], [3.542, 6.957, 3.03], [5.841, 10.692, 10.308], [5.132, 7.089, 7.961], [10.055, 6.164, 5.843]], "O": [[9.111, 1.876, 5.518], [8.023, 10.143, 6.085], [1.399, 7.122, 10.537], [4.757, 8.984, 8.979], [5.66, 5.151, 7.236], [9.198, 2.18, 8.228], [3.418, 5.074, 3.787], [10.186, 9.045, 2.025], [0.446, 2.857, 6.822], [3.284, 8.146, 5.085], [3.07, 3.554, 8.639], [9.698, 8.882, 9.587], [6.458, 1.529, 0.899], [2.492, 0.506, 8.19], [6.532, 9.991, 3.416], [4.514, 9.777, 0.958], [3.323, 6.087, 6.653], [5.104, 0.113, 6.201], [7.311, 9.522, 0.529], [1.105, 6.869, 5.228], [8.664, 4.904, 9.983], [1.952, 9.6, 10.218], [3.941, 2.862, 6.016], [3.599, 10.563, 3.995], [8.859, 7.357, 4.522], [6.775, 2.785, 6.931], [8.829, 4.871, 7.009], [0.274, 10.029, 4.361], [1.006, 0.428, 2.026], [10.488, 0.212, 7.196], [3.786, 2.183, 2.833], [0.594, 1.083, 9.921], [9.052, 1.616, 0.229], [6.065, 4.231, 1.624], [5.504, 7.509, 3.707], [2.875, 4.529, 0.937], [7.114, 7.041, 8.988], [10.647, 5.818, 2.194], [2.312, 8.466, 2.346], [6.25, 8.036, 6.457], [3.008, 1.252, 10.763], [9.241, 0.563, 2.863], [7.768, 6.908, 1.706], [7.557, 10.452, 8.813], [6.483, 2.16, 4.19], [2.064, 8.244, 7.441], [9.774, 7.954, 7.031], [5.243, 1.153, 8.714], [4.677, 7.041, 1.177], [0.563, 3.755, 10.409], [9.751, 4.542, 4.417], [3.877, 6.299, 9.45], [0.58, 3.303, 2.503], [6.111, 4.093, 9.737], [0.601, 5.733, 8.057], [8.719, 3.926, 2.143], [6.657, 5.099, 4.56]], "Si": [[2.343, 7.309, 6.145], [10.138, 4.373, 2.836], [10.587, 10.42, 2.832], [10.012, 1.725, 6.868], [2.023, 0.382, 9.768]], "Zn": [[7.256, 5.275, 2.691], [5.669, 2.492, 2.406], [0.885, 8.572, 0.933], [9.464, 7.355, 2.718], [0.052, 2.139, 0.909], [2.547, 3.673, 2.731], [4.529, 1.473, 4.695], [2.426, 3.099, 10.451], [4.153, 10.373, 7.81], [7.05, 7.025, 4.957], [2.056, 9.36, 4.132], [7.376, 5.115, 8.34], [8.108, 6.747, 10.616], [8.025, 0.33, 1.343], [2.469, 5.433, 8.396], [1.014, 5.42, 0.597], [9.971, 9.539, 5.907]]}}, "run_times": ["r²SCAN response to a field in our DFT code, 4 runs (97 to 99 atoms): 26 to 33 s each on one H100."]}